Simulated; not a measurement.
{"formula": "Sr2Co3", "space_group": "P-3m1", "property": "electric field gradients and quadrupole couplings", "method": {"name": "r²SCAN+rVV10", "program": "dft", "known_error": "In our tests on 74 crystals, none a known magnet or with a U, 83 quadrupole couplings lay typically 10% from the measured ones, but small ones can be far off, and in four salts with nearly degenerate d orbitals Fe's Mössbauer splittings were mostly 1.6 to 3 times too large."}, "notes": ["The gradients are for atoms at rest. Vzz is the tensor's principal value of largest size. A coupling is the size of eQVzz/h, for the isotope's tabulated quadrupole moment Q (Stone, IAEA, INDC(NDS)-0833, 2021). A site's number counts its element's sites in the structure's order.", "The gradients are those of the magnetic state, whose order, uneven filling of the orbitals or slight distortion can give a site a gradient or an asymmetry that the structure's symmetry forbids. Where it makes a site's atoms differ, the largest is given. An NQR line leaves out the hyperfine field of that order, which would split it.", "The remaining notes are on the crystal's structure and ground state.", "r²SCAN puts the magnetic metals Cr, Fe and Co too low in energy beside many of their compounds, so one that has been made can seem unstable, most of all where that element is among its competing phases.", "r²SCAN+rVV10 can give a metal moments that are too large, or that the real one lacks, and can choose the wrong order."], "caution": "Some of these results are doubtful; see the notes after them.", "structure": {"cell": {"a": 4.055, "c": 8.934}, "sites": [["Sr", "2d", "1/3", "2/3", 0.2858], ["Co", "1a", 0, 0, 0], ["Co", "2d", "1/3", "2/3", 0.9642]], "relaxed_in": "r²SCAN+rVV10", "starting_structure": "a calculated one from the Open Quantum Materials Database"}, "values": {"sites": {"Sr": {"Vzz_1e21_V_per_m2": -6.84, "asymmetry": 0.0, "isotope": "87Sr", "quadrupole_coupling_size_MHz": 50.4, "highest_NQR_line_MHz": 8.4}, "Co1": {"Vzz_1e21_V_per_m2": 6.81, "asymmetry": 0.0, "Vzz_axis": "along c", "isotope": "59Co", "quadrupole_coupling_size_MHz": 69.1, "highest_NQR_line_MHz": 14.8}, "Co2": {"Vzz_1e21_V_per_m2": 4.96, "asymmetry": 0.0, "Vzz_axis": "along c", "isotope": "59Co", "quadrupole_coupling_size_MHz": 50.4, "highest_NQR_line_MHz": 10.8}}}, "ground_state": {"method": "r²SCAN+rVV10", "program": "dft", "energy_above_hull_meV_per_atom": 106, "magnetic_order": "antiferromagnetic", "kind_of_order_is_decided_in_this_method": false}, "notes_on_the_results": {"notes": ["By Löwdin's projections, Co1's d orbitals hold 7.75 electrons, and dxy + dx²−y² − (dxz + dyz)/2 − dz² is −0.02, with z along the axis of Vzz; Co2's d orbitals hold 7.79 electrons, and dxy + dx²−y² − (dxz + dyz)/2 − dz² is −0.10, with z along the axis of Vzz. These counts move charge from anions to cations, so they compare only between sites with like neighbours, and to about 0.03 electron. A positive imbalance makes Vzz more positive, but uneven p orbitals, which aren't counted, often outweigh it.", "At Sr, a coarser mesh of k-points may change the gradient by up to a quarter, or by 0.04 × 10²¹ V/m² where it is small.", "The remaining notes are on the crystal's structure and ground state.", "The magnetic order is undecided, since the lowest states are too close to rank with confidence."]}, "run_times": {"this_property": ["r²SCAN+rVV10 single point with electric field gradients, 2 runs (10 atoms, spin-polarised): 44 s (972 k-points) and 71 s (1,764 k-points) on 16 vCPUs (AMD EPYC).", "r²SCAN+rVV10 single point (10 atoms, 441 k-points, spin-polarised): 27 s on 16 vCPUs (AMD EPYC).", "Together these used 38 vCPU-minutes."]}}